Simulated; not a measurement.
{"material": "amorphous Nd₀.₉Si₀.₁O₁.₅₅ on GaN", "family": "amorphous insulators on GaN and silicon carbide", "design": {"channel": "GaN", "host": "Nd", "guest": "Si", "share": 0.1, "nitrogen": 0}, "what": "one periodic stack of amorphous Nd₀.₉Si₀.₁O₁.₅₅ and GaN(0001), with two interfaces", "formula": "Ga120Nd36H18N120O71Si4", "method": "Quenched from the melt with the learned potential PET-MAD, and partly relaxed in r²SCAN (our DFT code) with the channel's inner planes held. The barriers use this stack's line-up, HSE06 edges for the channel, and dielectric-dependent PBE0 edges for the vibrating glass. The channel is two mirrored halves, whose backs are capped with hydrogen and face each other across a gap.", "check_against_measurements": {"summary": "Barriers for holes were compared with 18 photoemission values from three groups, mostly of simple oxides on GaN. A change of insulator within one group's values was 0.63 eV off, against 1.03 eV for predicting no change, but among the metal oxides alone it was hardly better than predicting no change. Barriers for electrons failed the same check (1.6 eV off, no better than no change), and oxynitrides, the interface's own dipole and the other properties are unchecked.", "properties": {"barrier for holes": {"bar": "missed, with an error in a change of 0.63 eV, where 0.5 was allowed and predicting no change gives 1.03", "least_change_taken_as_resolved": "0.65 eV"}}, "failed": {"barrier for electrons": "an error in a change of 1.63 eV, against a bar of 0.50 and 1.60 for predicting no change"}}, "known_limit": "Against 12 measured cases on GaN and SiC, ten of this method's conduction edges were within about 0.8 eV, as often high as low. MgO's was about 3 eV too low, and that of an oxide of Al and Ti 1.5 eV too high. So a change in the barrier for electrons between insulators was no better than predicting none. Where our DFT code holds a lanthanide's 4f shell in the core, it uses pslibrary's PAW files with an added f projector. That projector was set by agreement with VASP, so a repeat in VASP isn't wholly independent.", "caveats": ["The learned potential treated Nd as La. DFT has Nd with its 4f shell in the core, so the edges leave out any 4f levels.", "By our own rule, a cell is partly crystallised if its cations' strongest Bragg peak is over half a perfect crystal's. Glassy ones have 0.15 to 0.4 of it, and some lie between.", "The hybrid's gaps of these glasses can miss those of real films by about 2 eV either way. Silica's is 9.9 eV against a measured 8.9 (Afanas'ev and Stesmans, 2000), and MgO's barriers on GaN are 2.3 eV for holes and 0.1 for electrons, against a measured 1.2 and 2.8 (Supardan and colleagues, 2019)."], "quench_ps": 13.8, "partly_crystallised": false, "strongest_bragg_peak_of_the_cations": 0.21, "barriers_ev": {"electrons": 1.087, "holes": 1.05}, "r2scan_gap_at_one_k_point_ev": 2.28, "largest_force_left_ev_angstrom": 0.364, "structure_from_learned_potential": {"lattice_angstrom": [[9.567, 5.524, 0.0], [-9.567, 5.524, 0.0], [0.0, 0.0, 47.946]], "sites_fractional": [["Ga", 0.9945, 0.4922, 0.5817], ["Ga", 0.1709, 0.8265, 0.5847], ["Ga", 0.993, 0.9928, 0.5868], ["Ga", 0.1613, 0.3246, 0.5829], ["Ga", 0.3233, 0.6563, 0.5873], ["Ga", 0.3243, 0.1571, 0.5863], ["Ga", 0.4983, 0.4973, 0.5871], ["Ga", 0.665, 0.8297, 0.5849], ["Ga", 0.4937, 0.9959, 0.5761], ["Ga", 0.6587, 0.3267, 0.5884], ["Ga", 0.8356, 0.6605, 0.5856], ["Ga", 0.827, 0.1584, 0.5872], ["N", 0.1637, 0.6582, 0.5706], ["N", 0.3292, 0.9981, 0.5698], ["N", 0.16, 0.1579, 0.5719], ["N", 0.3316, 0.4955, 0.5724], ["N", 0.4914, 0.8246, 0.5729], ["N", 0.4938, 0.3274, 0.5735], ["N", 0.6665, 0.6626, 0.5726], ["N", 0.8294, 0.9953, 0.5718], ["N", 0.6635, 0.1641, 0.5722], ["N", 0.8251, 0.4895, 0.572], ["N", 0.0018, 0.8298, 0.5727], ["N", 0.9918, 0.3223, 0.5709], ["Ga", 0.1671, 0.6661, 0.5305], ["Ga", 0.3307, 0.0004, 0.5294], ["Ga", 0.1656, 0.1649, 0.5311], ["Ga", 0.3339, 0.4997, 0.5314], ["Ga", 0.4989, 0.8296, 0.5304], ["Ga", 0.4994, 0.3327, 0.5322], ["Ga", 0.6667, 0.6655, 0.5316], ["Ga", 0.8337, 0.0001, 0.5314], ["Ga", 0.6694, 0.1697, 0.5307], ["Ga", 0.8316, 0.4988, 0.5311], ["Ga", 0.0, 0.8332, 0.5317], ["Ga", 0.9988, 0.3313, 0.5306], ["N", 0.0, 0.5, 0.5177], ["N", 0.1667, 0.8333, 0.5177], ["N", 0.0, 0.0, 0.5177], ["N", 0.1667, 0.3333, 0.5177], ["N", 0.3333, 0.6667, 0.5177], ["N", 0.3333, 0.1667, 0.5177], ["N", 0.5, 0.5, 0.5177], ["N", 0.6667, 0.8333, 0.5177], ["N", 0.5, 0.0, 0.5177], ["N", 0.6667, 0.3333, 0.5177], ["N", 0.8333, 0.6667, 0.5177], ["N", 0.8333, 0.1667, 0.5177], ["Ga", 0.0, 0.5, 0.4769], ["Ga", 0.1667, 0.8333, 0.4769], ["Ga", 0.0, 0.0, 0.4769], ["Ga", 0.1667, 0.3333, 0.4769], ["Ga", 0.3333, 0.6667, 0.4769], ["Ga", 0.3333, 0.1667, 0.4769], ["Ga", 0.5, 0.5, 0.4769], ["Ga", 0.6667, 0.8333, 0.4769], ["Ga", 0.5, 0.0, 0.4769], ["Ga", 0.6667, 0.3333, 0.4769], ["Ga", 0.8333, 0.6667, 0.4769], ["Ga", 0.8333, 0.1667, 0.4769], ["N", 0.1667, 0.6667, 0.4635], ["N", 0.3333, 1.0, 0.4635], ["N", 0.1667, 0.1667, 0.4635], ["N", 0.3333, 0.5, 0.4635], ["N", 0.5, 0.8333, 0.4635], ["N", 0.5, 0.3333, 0.4635], ["N", 0.6667, 0.6667, 0.4635], ["N", 0.8333, 1.0, 0.4635], ["N", 0.6667, 0.1667, 0.4635], ["N", 0.8333, 0.5, 0.4635], ["N", 0.0, 0.8333, 0.4635], ["N", 1.0, 0.3333, 0.4635], ["Ga", 0.1667, 0.6667, 0.4227], ["Ga", 0.3333, 1.0, 0.4227], ["Ga", 0.1667, 0.1667, 0.4227], ["Ga", 0.3333, 0.5, 0.4227], ["Ga", 0.5, 0.8333, 0.4227], ["Ga", 0.5, 0.3333, 0.4227], ["Ga", 0.6667, 0.6667, 0.4227], ["Ga", 0.8333, 1.0, 0.4227], ["Ga", 0.6667, 0.1667, 0.4227], ["Ga", 0.8333, 0.5, 0.4227], ["Ga", 0.0, 0.8333, 0.4227], ["Ga", 1.0, 0.3333, 0.4227], ["N", 0.0, 0.5, 0.4093], ["N", 0.1667, 0.8333, 0.4093], ["N", 0.0, 0.0, 0.4093], ["N", 0.1667, 0.3333, 0.4093], ["N", 0.3333, 0.6667, 0.4093], ["N", 0.3333, 0.1667, 0.4093], ["N", 0.5, 0.5, 0.4093], ["N", 0.6667, 0.8333, 0.4093], ["N", 0.5, 0.0, 0.4093], ["N", 0.6667, 0.3333, 0.4093], ["N", 0.8333, 0.6667, 0.4093], ["N", 0.8333, 0.1667, 0.4093], ["Ga", 0.0, 0.5, 0.3685], ["Ga", 0.1667, 0.8333, 0.3685], ["Ga", 0.0, 0.0, 0.3685], ["Ga", 0.1667, 0.3333, 0.3685], ["Ga", 0.3333, 0.6667, 0.3685], ["Ga", 0.3333, 0.1667, 0.3685], ["Ga", 0.5, 0.5, 0.3685], ["Ga", 0.6667, 0.8333, 0.3685], ["Ga", 0.5, 0.0, 0.3685], ["Ga", 0.6667, 0.3333, 0.3685], ["Ga", 0.8333, 0.6667, 0.3685], ["Ga", 0.8333, 0.1667, 0.3685], ["N", 0.1667, 0.6667, 0.3552], ["N", 0.3333, 1.0, 0.3552], ["N", 0.1667, 0.1667, 0.3552], ["N", 0.3333, 0.5, 0.3552], ["N", 0.5, 0.8333, 0.3552], ["N", 0.5, 0.3333, 0.3552], ["N", 0.6667, 0.6667, 0.3552], ["N", 0.8333, 1.0, 0.3552], ["N", 0.6667, 0.1667, 0.3552], ["N", 0.8333, 0.5, 0.3552], ["N", 0.0, 0.8333, 0.3552], ["N", 1.0, 0.3333, 0.3552], ["H", 0.3333, 1.0, 0.3339], ["H", 0.1667, 0.1667, 0.3339], ["H", 0.3333, 0.5, 0.3339], ["H", 0.5, 0.8333, 0.3339], ["H", 0.6667, 0.6667, 0.3339], ["H", 0.6667, 0.1667, 0.3339], ["H", 0.8333, 0.5, 0.3339], ["H", 0.0, 0.8333, 0.3339], ["H", 1.0, 0.3333, 0.3339], ["Ga", 0.9943, 0.4983, 0.9984], ["Ga", 0.1695, 0.8507, 0.9996], ["Ga", 0.9986, 0.0014, 0.0093], ["Ga", 0.1584, 0.3302, 0.0002], ["Ga", 0.3404, 0.6618, 0.9979], ["Ga", 0.3328, 0.1753, 0.0012], ["Ga", 0.5116, 0.5011, 0.0008], ["Ga", 0.6741, 0.8301, 0.9998], ["Ga", 0.498, 0.9943, 0.9994], ["Ga", 0.6565, 0.3211, 0.0002], ["Ga", 0.8347, 0.6686, 0.0001], ["Ga", 0.8238, 0.161, 0.9999], ["N", 0.1689, 0.6724, 0.0098], ["N", 0.3373, 0.0076, 0.0135], ["N", 0.1643, 0.1682, 0.0149], ["N", 0.3341, 0.494, 0.0125], ["N", 0.5037, 0.8293, 0.0124], ["N", 0.5003, 0.3328, 0.0151], ["N", 0.6719, 0.6682, 0.0148], ["N", 0.832, 0.0008, 0.0147], ["N", 0.6604, 0.1596, 0.0143], ["N", 0.8272, 0.4957, 0.0123], ["N", 0.0001, 0.8346, 0.0148], ["N", 0.9925, 0.3318, 0.0131], ["Ga", 0.1674, 0.6672, 0.0527], ["Ga", 0.3347, 0.0013, 0.0541], ["Ga", 0.1688, 0.1692, 0.0557], ["Ga", 0.3341, 0.4997, 0.0536], ["Ga", 0.5003, 0.8327, 0.0535], ["Ga", 0.5008, 0.3337, 0.0549], ["Ga", 0.6673, 0.6669, 0.0547], ["Ga", 0.8307, 0.0002, 0.0555], ["Ga", 0.6655, 0.1659, 0.0544], ["Ga", 0.8322, 0.4987, 0.0535], ["Ga", 1.0, 0.8311, 0.0556], ["Ga", 0.9986, 0.3332, 0.0538], ["N", 0.0, 0.5, 0.0675], ["N", 0.1667, 0.8333, 0.0675], ["N", 0.0, 0.0, 0.0675], ["N", 0.1667, 0.3333, 0.0675], ["N", 0.3333, 0.6667, 0.0675], ["N", 0.3333, 0.1667, 0.0675], ["N", 0.5, 0.5, 0.0675], ["N", 0.6667, 0.8333, 0.0675], ["N", 0.5, 0.0, 0.0675], ["N", 0.6667, 0.3333, 0.0675], ["N", 0.8333, 0.6667, 0.0675], ["N", 0.8333, 0.1667, 0.0675], ["Ga", 0.0, 0.5, 0.1083], ["Ga", 0.1667, 0.8333, 0.1083], ["Ga", 0.0, 0.0, 0.1083], ["Ga", 0.1667, 0.3333, 0.1083], ["Ga", 0.3333, 0.6667, 0.1083], ["Ga", 0.3333, 0.1667, 0.1083], ["Ga", 0.5, 0.5, 0.1083], ["Ga", 0.6667, 0.8333, 0.1083], ["Ga", 0.5, 0.0, 0.1083], ["Ga", 0.6667, 0.3333, 0.1083], ["Ga", 0.8333, 0.6667, 0.1083], ["Ga", 0.8333, 0.1667, 0.1083], ["N", 0.1667, 0.6667, 0.1217], ["N", 0.3333, 1.0, 0.1217], ["N", 0.1667, 0.1667, 0.1217], ["N", 0.3333, 0.5, 0.1217], ["N", 0.5, 0.8333, 0.1217], ["N", 0.5, 0.3333, 0.1217], ["N", 0.6667, 0.6667, 0.1217], ["N", 0.8333, 1.0, 0.1217], ["N", 0.6667, 0.1667, 0.1217], ["N", 0.8333, 0.5, 0.1217], ["N", 0.0, 0.8333, 0.1217], ["N", 1.0, 0.3333, 0.1217], ["Ga", 0.1667, 0.6667, 0.1625], ["Ga", 0.3333, 1.0, 0.1625], ["Ga", 0.1667, 0.1667, 0.1625], ["Ga", 0.3333, 0.5, 0.1625], ["Ga", 0.5, 0.8333, 0.1625], ["Ga", 0.5, 0.3333, 0.1625], ["Ga", 0.6667, 0.6667, 0.1625], ["Ga", 0.8333, 1.0, 0.1625], ["Ga", 0.6667, 0.1667, 0.1625], ["Ga", 0.8333, 0.5, 0.1625], ["Ga", 0.0, 0.8333, 0.1625], ["Ga", 1.0, 0.3333, 0.1625], ["N", 0.0, 0.5, 0.1759], ["N", 0.1667, 0.8333, 0.1759], ["N", 0.0, 0.0, 0.1759], ["N", 0.1667, 0.3333, 0.1759], ["N", 0.3333, 0.6667, 0.1759], ["N", 0.3333, 0.1667, 0.1759], ["N", 0.5, 0.5, 0.1759], ["N", 0.6667, 0.8333, 0.1759], ["N", 0.5, 0.0, 0.1759], ["N", 0.6667, 0.3333, 0.1759], ["N", 0.8333, 0.6667, 0.1759], ["N", 0.8333, 0.1667, 0.1759], ["Ga", 0.0, 0.5, 0.2167], ["Ga", 0.1667, 0.8333, 0.2167], ["Ga", 0.0, 0.0, 0.2167], ["Ga", 0.1667, 0.3333, 0.2167], ["Ga", 0.3333, 0.6667, 0.2167], ["Ga", 0.3333, 0.1667, 0.2167], ["Ga", 0.5, 0.5, 0.2167], ["Ga", 0.6667, 0.8333, 0.2167], ["Ga", 0.5, 0.0, 0.2167], ["Ga", 0.6667, 0.3333, 0.2167], ["Ga", 0.8333, 0.6667, 0.2167], ["Ga", 0.8333, 0.1667, 0.2167], ["N", 0.1667, 0.6667, 0.23], ["N", 0.3333, 1.0, 0.23], ["N", 0.1667, 0.1667, 0.23], ["N", 0.3333, 0.5, 0.23], ["N", 0.5, 0.8333, 0.23], ["N", 0.5, 0.3333, 0.23], ["N", 0.6667, 0.6667, 0.23], ["N", 0.8333, 1.0, 0.23], ["N", 0.6667, 0.1667, 0.23], ["N", 0.8333, 0.5, 0.23], ["N", 0.0, 0.8333, 0.23], ["N", 1.0, 0.3333, 0.23], ["H", 0.3333, 1.0, 0.2513], ["H", 0.1667, 0.1667, 0.2513], ["H", 0.3333, 0.5, 0.2513], ["H", 0.5, 0.8333, 0.2513], ["H", 0.6667, 0.6667, 0.2513], ["H", 0.6667, 0.1667, 0.2513], ["H", 0.8333, 0.5, 0.2513], ["H", 0.0, 0.8333, 0.2513], ["H", 1.0, 0.3333, 0.2513], ["Nd", 0.9479, 0.2911, 0.9349], ["Nd", 0.4728, 0.1534, 0.7834], ["O", 0.2913, 0.606, 0.6261], ["O", 0.1656, 0.5815, 0.7251], ["Nd", 0.626, 0.9147, 0.9353], ["O", 0.2996, 0.1273, 0.624], ["O", 0.8736, 0.107, 0.8518], ["O", 0.5079, 0.097, 0.8705], ["Nd", 0.416, 0.1163, 0.9384], ["Nd", 0.4467, 0.3046, 0.652], ["Nd", 0.2984, 0.6181, 0.8835], ["O", 0.7653, 0.6757, 0.9015], ["Si", 0.3627, 0.9304, 0.7043], ["Nd", 0.7489, 0.2158, 0.86], ["Nd", 0.3249, 0.5954, 0.688], ["O", 0.2555, 0.3164, 0.8454], ["O", 0.5713, 0.7676, 0.677], ["O", 0.9868, 0.996, 0.8114], ["Nd", 0.5707, 0.9515, 0.6479], ["O", 0.4164, 0.0854, 0.6897], ["O", 0.9614, 0.6958, 0.675], ["O", 0.7236, 0.8378, 0.9627], ["O", 0.0119, 0.9292, 0.878], ["O", 0.1751, 0.9015, 0.9618], ["Nd", 0.9917, 0.6691, 0.7185], ["O", 0.8805, 0.4253, 0.8359], ["O", 0.8977, 0.7058, 0.8289], ["O", 0.2827, 0.0446, 0.8321], ["O", 0.6468, 0.3153, 0.6272], ["O", 0.3461, 0.6396, 0.9595], ["O", 0.6239, 0.2819, 0.9621], ["O", 0.8866, 0.0537, 0.9146], ["Nd", 0.9755, 0.3694, 0.7482], ["O", 0.7991, 0.1353, 0.6251], ["O", 0.0088, 0.2727, 0.7906], ["O", 0.9295, 0.7373, 0.766], ["O", 0.2278, 0.8341, 0.6203], ["O", 0.5961, 0.5695, 0.8581], ["O", 0.5553, 0.5074, 0.9637], ["Nd", 0.1791, 0.2135, 0.802], ["O", 0.3445, 0.3639, 0.6979], ["Nd", 0.321, 0.7007, 0.7591], ["Nd", 0.8266, 0.8597, 0.8468], ["Nd", 0.9198, 0.5997, 0.8714], ["O", 0.4665, 0.6602, 0.7301], ["O", 0.6282, 0.105, 0.8131], ["O", 0.3461, 0.8213, 0.6803], ["Nd", 0.7954, 0.5001, 0.7968], ["O", 0.788, 0.1257, 0.7434], ["O", 0.3269, 0.2136, 0.9639], ["Si", 0.6008, 0.5854, 0.892], ["Nd", 0.0788, 0.17, 0.8803], ["O", 0.3394, 0.8775, 0.792], ["O", 0.852, 0.6505, 0.6236], ["Nd", 0.7971, 0.0562, 0.7922], ["O", 0.1591, 0.3971, 0.9035], ["O", 0.6415, 0.4708, 0.6791], ["O", 0.0783, 0.0545, 0.6843], ["Nd", 0.2268, 0.9228, 0.8776], ["Si", 0.7871, 0.7382, 0.7576], ["Nd", 0.1091, 0.8666, 0.8009], ["Nd", 0.2434, 0.1296, 0.7191], ["O", 0.3466, 0.8241, 0.9055], ["O", 0.4776, 0.9452, 0.7281], ["O", 0.8651, 0.4187, 0.7073], ["O", 0.2789, 0.1418, 0.8981], ["O", 0.1023, 0.4337, 0.6657], ["O", 0.6461, 0.8286, 0.6229], ["Nd", 0.1877, 0.7158, 0.9442], ["O", 0.3595, 0.644, 0.8382], ["O", 0.2157, 0.8888, 0.7201], ["O", 0.152, 0.6933, 0.8546], ["O", 0.0123, 0.4823, 0.6202], ["O", 0.2959, 0.5028, 0.7869], ["Nd", 0.4562, 0.8977, 0.8322], ["O", 0.4837, 0.257, 0.7391], ["O", 0.8743, 0.6922, 0.9627], ["O", 0.727, 0.0682, 0.6827], ["Nd", 0.8472, 0.4681, 0.655], ["O", 0.7543, 0.3409, 0.7637], ["Nd", 0.9692, 0.1489, 0.6558], ["O", 0.4696, 0.9608, 0.9612], ["Nd", 0.5472, 0.4868, 0.7235], ["O", 0.0497, 0.7398, 0.9099], ["O", 0.5142, 0.6585, 0.9038], ["O", 0.1311, 0.313, 0.9625], ["Nd", 0.745, 0.4874, 0.939], ["O", 0.98, 0.4942, 0.9596], ["Nd", 0.6765, 0.8943, 0.7181], ["Nd", 0.3504, 0.4291, 0.9409], ["O", 0.1401, 0.3266, 0.6218], ["O", 0.7823, 0.124, 0.9628], ["Nd", 0.6974, 0.6863, 0.6501], ["O", 0.5245, 0.348, 0.8113], ["O", 0.8252, 0.3825, 0.8988], ["O", 0.7713, 0.7105, 0.7238], ["O", 0.2309, 0.085, 0.771], ["Nd", 0.1151, 0.9021, 0.6481], ["Nd", 0.9468, 0.8725, 0.9307], ["Nd", 0.6602, 0.213, 0.7174], ["O", 0.0539, 0.5692, 0.782], ["Nd", 0.1179, 0.4937, 0.8192], ["O", 0.7768, 0.8757, 0.7628], ["Nd", 0.4981, 0.5761, 0.8128], ["Nd", 0.4408, 0.2732, 0.8593], ["O", 0.6289, 0.8352, 0.8188], ["Si", 0.1416, 0.4683, 0.633], ["O", 0.9787, 0.9845, 0.6255], ["O", 0.5351, 0.4264, 0.9048], ["O", 0.6603, 0.6012, 0.7733], ["O", 0.5096, 0.5025, 0.6259]]}, "structure_after_r2scan": {"lattice_angstrom": [[9.567, 5.524, 0.0], [-9.567, 5.524, 0.0], [0.0, 0.0, 47.946]], "sites_fractional": [["Ga", 0.9995, 0.4954, 0.5834], ["Ga", 0.1722, 0.8299, 0.5854], ["Ga", 0.9965, 0.9965, 0.5875], ["Ga", 0.1645, 0.3283, 0.5834], ["Ga", 0.3284, 0.6608, 0.5869], ["Ga", 0.3297, 0.1623, 0.5868], ["Ga", 0.4997, 0.4982, 0.5869], ["Ga", 0.6663, 0.833, 0.5843], ["Ga", 0.4944, 0.9976, 0.5777], ["Ga", 0.6642, 0.3315, 0.5894], ["Ga", 0.8395, 0.6645, 0.586], ["Ga", 0.8312, 0.161, 0.5881], ["N", 0.1663, 0.6614, 0.5711], ["N", 0.3315, 0.0014, 0.57], ["N", 0.1636, 0.1616, 0.5723], ["N", 0.3341, 0.498, 0.5721], ["N", 0.4937, 0.828, 0.572], ["N", 0.4991, 0.3307, 0.5734], ["N", 0.6688, 0.6648, 0.5728], ["N", 0.8331, 0.9985, 0.572], ["N", 0.6658, 0.1657, 0.5733], ["N", 0.8308, 0.4935, 0.5726], ["N", 0.0039, 0.8336, 0.5727], ["N", 0.9948, 0.3258, 0.5715], ["Ga", 0.167, 0.6663, 0.531], ["Ga", 0.3312, 0.0006, 0.5299], ["Ga", 0.166, 0.1653, 0.5316], ["Ga", 0.3341, 0.4999, 0.5315], ["Ga", 0.4987, 0.8305, 0.5305], ["Ga", 0.5001, 0.333, 0.5324], ["Ga", 0.6671, 0.6656, 0.5318], ["Ga", 0.8346, 0.0008, 0.5316], ["Ga", 0.6693, 0.1696, 0.5314], ["Ga", 0.8325, 0.4991, 0.5317], ["Ga", 0.0004, 0.8339, 0.5319], ["Ga", 0.999, 0.332, 0.5311], ["N", 0.0, 0.5, 0.5177], ["N", 0.1667, 0.8333, 0.5177], ["N", 0.0, 0.0, 0.5177], ["N", 0.1667, 0.3333, 0.5177], ["N", 0.3333, 0.6667, 0.5177], ["N", 0.3333, 0.1667, 0.5177], ["N", 0.5, 0.5, 0.5177], ["N", 0.6667, 0.8333, 0.5177], ["N", 0.5, 0.0, 0.5177], ["N", 0.6667, 0.3333, 0.5177], ["N", 0.8333, 0.6667, 0.5177], ["N", 0.8333, 0.1667, 0.5177], ["Ga", 0.0, 0.5, 0.4769], ["Ga", 0.1667, 0.8333, 0.4769], ["Ga", 0.0, 0.0, 0.4769], ["Ga", 0.1667, 0.3333, 0.4769], ["Ga", 0.3333, 0.6667, 0.4769], ["Ga", 0.3333, 0.1667, 0.4769], ["Ga", 0.5, 0.5, 0.4769], ["Ga", 0.6667, 0.8333, 0.4769], ["Ga", 0.5, 0.0, 0.4769], ["Ga", 0.6667, 0.3333, 0.4769], ["Ga", 0.8333, 0.6667, 0.4769], ["Ga", 0.8333, 0.1667, 0.4769], ["N", 0.1667, 0.6667, 0.4635], ["N", 0.3333, 1.0, 0.4635], ["N", 0.1667, 0.1667, 0.4635], ["N", 0.3333, 0.5, 0.4635], ["N", 0.5, 0.8333, 0.4635], ["N", 0.5, 0.3333, 0.4635], ["N", 0.6667, 0.6667, 0.4635], ["N", 0.8333, 1.0, 0.4635], ["N", 0.6667, 0.1667, 0.4635], ["N", 0.8333, 0.5, 0.4635], ["N", 0.0, 0.8333, 0.4635], ["N", 1.0, 0.3333, 0.4635], ["Ga", 0.1667, 0.6667, 0.4227], ["Ga", 0.3333, 1.0, 0.4227], ["Ga", 0.1667, 0.1667, 0.4227], ["Ga", 0.3333, 0.5, 0.4227], ["Ga", 0.5, 0.8333, 0.4227], ["Ga", 0.5, 0.3333, 0.4227], ["Ga", 0.6667, 0.6667, 0.4227], ["Ga", 0.8333, 1.0, 0.4227], ["Ga", 0.6667, 0.1667, 0.4227], ["Ga", 0.8333, 0.5, 0.4227], ["Ga", 0.0, 0.8333, 0.4227], ["Ga", 1.0, 0.3333, 0.4227], ["N", 0.0, 0.5, 0.4093], ["N", 0.1667, 0.8333, 0.4093], ["N", 0.0, 0.0, 0.4093], ["N", 0.1667, 0.3333, 0.4093], ["N", 0.3333, 0.6667, 0.4093], ["N", 0.3333, 0.1667, 0.4093], ["N", 0.5, 0.5, 0.4093], ["N", 0.6667, 0.8333, 0.4093], ["N", 0.5, 0.0, 0.4093], ["N", 0.6667, 0.3333, 0.4093], ["N", 0.8333, 0.6667, 0.4093], ["N", 0.8333, 0.1667, 0.4093], ["Ga", 0.0, 0.5, 0.3685], ["Ga", 0.1667, 0.8333, 0.3685], ["Ga", 0.0, 0.0, 0.3685], ["Ga", 0.1667, 0.3333, 0.3685], ["Ga", 0.3333, 0.6667, 0.3685], ["Ga", 0.3333, 0.1667, 0.3685], ["Ga", 0.5, 0.5, 0.3685], ["Ga", 0.6667, 0.8333, 0.3685], ["Ga", 0.5, 0.0, 0.3685], ["Ga", 0.6667, 0.3333, 0.3685], ["Ga", 0.8333, 0.6667, 0.3685], ["Ga", 0.8333, 0.1667, 0.3685], ["N", 0.1667, 0.6667, 0.3552], ["N", 0.3333, 1.0, 0.3552], ["N", 0.1667, 0.1667, 0.3552], ["N", 0.3333, 0.5, 0.3552], ["N", 0.5, 0.8333, 0.3552], ["N", 0.5, 0.3333, 0.3552], ["N", 0.6667, 0.6667, 0.3552], ["N", 0.8333, 1.0, 0.3552], ["N", 0.6667, 0.1667, 0.3552], ["N", 0.8333, 0.5, 0.3552], ["N", 0.0, 0.8333, 0.3552], ["N", 1.0, 0.3333, 0.3552], ["H", 0.3333, 1.0, 0.3339], ["H", 0.1667, 0.1667, 0.3339], ["H", 0.3333, 0.5, 0.3339], ["H", 0.5, 0.8333, 0.3339], ["H", 0.6667, 0.6667, 0.3339], ["H", 0.6667, 0.1667, 0.3339], ["H", 0.8333, 0.5, 0.3339], ["H", 0.0, 0.8333, 0.3339], ["H", 1.0, 0.3333, 0.3339], ["Ga", 0.9967, 0.5016, 0.9978], ["Ga", 0.172, 0.8545, 0.9993], ["Ga", 0.0002, 0.0035, 0.008], ["Ga", 0.1631, 0.3342, 0.9996], ["Ga", 0.3408, 0.6631, 0.9965], ["Ga", 0.3346, 0.1791, 0.9998], ["Ga", 0.5158, 0.5042, 0.0], ["Ga", 0.6776, 0.834, 0.9977], ["Ga", 0.5004, 0.9978, 0.9985], ["Ga", 0.6567, 0.3211, 0.9995], ["Ga", 0.8367, 0.6694, 0.9995], ["Ga", 0.8311, 0.1691, 0.0003], ["N", 0.1709, 0.6757, 0.0093], ["N", 0.34, 0.0115, 0.013], ["N", 0.1662, 0.1704, 0.0144], ["N", 0.3385, 0.4982, 0.0121], ["N", 0.5056, 0.8311, 0.0113], ["N", 0.5022, 0.3351, 0.0147], ["N", 0.6755, 0.6734, 0.014], ["N", 0.8338, 0.0038, 0.0141], ["N", 0.6635, 0.1617, 0.0141], ["N", 0.8284, 0.4962, 0.012], ["N", 0.0018, 0.8367, 0.0144], ["N", 0.9988, 0.3379, 0.0132], ["Ga", 0.1677, 0.6677, 0.0523], ["Ga", 0.3353, 0.0022, 0.0537], ["Ga", 0.1689, 0.1693, 0.0552], ["Ga", 0.3347, 0.5003, 0.0531], ["Ga", 0.5007, 0.8327, 0.0527], ["Ga", 0.5009, 0.3339, 0.0545], ["Ga", 0.6676, 0.6678, 0.0541], ["Ga", 0.8307, 0.0001, 0.0549], ["Ga", 0.6655, 0.166, 0.0541], ["Ga", 0.8321, 0.4986, 0.0532], ["Ga", 0.0001, 0.8316, 0.0552], ["Ga", 0.9997, 0.3343, 0.0537], ["N", 0.0, 0.5, 0.0675], ["N", 0.1667, 0.8333, 0.0675], ["N", 0.0, 0.0, 0.0675], ["N", 0.1667, 0.3333, 0.0675], ["N", 0.3333, 0.6667, 0.0675], ["N", 0.3333, 0.1667, 0.0675], ["N", 0.5, 0.5, 0.0675], ["N", 0.6667, 0.8333, 0.0675], ["N", 0.5, 0.0, 0.0675], ["N", 0.6667, 0.3333, 0.0675], ["N", 0.8333, 0.6667, 0.0675], ["N", 0.8333, 0.1667, 0.0675], ["Ga", 0.0, 0.5, 0.1083], ["Ga", 0.1667, 0.8333, 0.1083], ["Ga", 0.0, 0.0, 0.1083], ["Ga", 0.1667, 0.3333, 0.1083], ["Ga", 0.3333, 0.6667, 0.1083], ["Ga", 0.3333, 0.1667, 0.1083], ["Ga", 0.5, 0.5, 0.1083], ["Ga", 0.6667, 0.8333, 0.1083], ["Ga", 0.5, 0.0, 0.1083], ["Ga", 0.6667, 0.3333, 0.1083], ["Ga", 0.8333, 0.6667, 0.1083], ["Ga", 0.8333, 0.1667, 0.1083], ["N", 0.1667, 0.6667, 0.1217], ["N", 0.3333, 1.0, 0.1217], ["N", 0.1667, 0.1667, 0.1217], ["N", 0.3333, 0.5, 0.1217], ["N", 0.5, 0.8333, 0.1217], ["N", 0.5, 0.3333, 0.1217], ["N", 0.6667, 0.6667, 0.1217], ["N", 0.8333, 1.0, 0.1217], ["N", 0.6667, 0.1667, 0.1217], ["N", 0.8333, 0.5, 0.1217], ["N", 0.0, 0.8333, 0.1217], ["N", 1.0, 0.3333, 0.1217], ["Ga", 0.1667, 0.6667, 0.1625], ["Ga", 0.3333, 1.0, 0.1625], ["Ga", 0.1667, 0.1667, 0.1625], ["Ga", 0.3333, 0.5, 0.1625], ["Ga", 0.5, 0.8333, 0.1625], ["Ga", 0.5, 0.3333, 0.1625], ["Ga", 0.6667, 0.6667, 0.1625], ["Ga", 0.8333, 1.0, 0.1625], ["Ga", 0.6667, 0.1667, 0.1625], ["Ga", 0.8333, 0.5, 0.1625], ["Ga", 0.0, 0.8333, 0.1625], ["Ga", 1.0, 0.3333, 0.1625], ["N", 0.0, 0.5, 0.1759], ["N", 0.1667, 0.8333, 0.1759], ["N", 0.0, 0.0, 0.1759], ["N", 0.1667, 0.3333, 0.1759], ["N", 0.3333, 0.6667, 0.1759], ["N", 0.3333, 0.1667, 0.1759], ["N", 0.5, 0.5, 0.1759], ["N", 0.6667, 0.8333, 0.1759], ["N", 0.5, 0.0, 0.1759], ["N", 0.6667, 0.3333, 0.1759], ["N", 0.8333, 0.6667, 0.1759], ["N", 0.8333, 0.1667, 0.1759], ["Ga", 0.0, 0.5, 0.2167], ["Ga", 0.1667, 0.8333, 0.2167], ["Ga", 0.0, 0.0, 0.2167], ["Ga", 0.1667, 0.3333, 0.2167], ["Ga", 0.3333, 0.6667, 0.2167], ["Ga", 0.3333, 0.1667, 0.2167], ["Ga", 0.5, 0.5, 0.2167], ["Ga", 0.6667, 0.8333, 0.2167], ["Ga", 0.5, 0.0, 0.2167], ["Ga", 0.6667, 0.3333, 0.2167], ["Ga", 0.8333, 0.6667, 0.2167], ["Ga", 0.8333, 0.1667, 0.2167], ["N", 0.1667, 0.6667, 0.23], ["N", 0.3333, 1.0, 0.23], ["N", 0.1667, 0.1667, 0.23], ["N", 0.3333, 0.5, 0.23], ["N", 0.5, 0.8333, 0.23], ["N", 0.5, 0.3333, 0.23], ["N", 0.6667, 0.6667, 0.23], ["N", 0.8333, 1.0, 0.23], ["N", 0.6667, 0.1667, 0.23], ["N", 0.8333, 0.5, 0.23], ["N", 0.0, 0.8333, 0.23], ["N", 1.0, 0.3333, 0.23], ["H", 0.3333, 1.0, 0.2513], ["H", 0.1667, 0.1667, 0.2513], ["H", 0.3333, 0.5, 0.2513], ["H", 0.5, 0.8333, 0.2513], ["H", 0.6667, 0.6667, 0.2513], ["H", 0.6667, 0.1667, 0.2513], ["H", 0.8333, 0.5, 0.2513], ["H", 0.0, 0.8333, 0.2513], ["H", 1.0, 0.3333, 0.2513], ["Nd", 0.9756, 0.3144, 0.9328], ["Nd", 0.5297, 0.1931, 0.7804], ["O", 0.3045, 0.618, 0.6253], ["O", 0.1933, 0.6064, 0.7267], ["Nd", 0.6665, 0.9751, 0.9353], ["O", 0.318, 0.147, 0.6246], ["O", 0.9343, 0.1386, 0.8466], ["O", 0.5627, 0.1064, 0.867], ["Nd", 0.4126, 0.1183, 0.9372], ["Nd", 0.4704, 0.3167, 0.6532], ["Nd", 0.3165, 0.635, 0.8852], ["O", 0.7636, 0.6502, 0.9031], ["Si", 0.4002, 0.9563, 0.7027], ["Nd", 0.7949, 0.2252, 0.8609], ["Nd", 0.3514, 0.6144, 0.691], ["O", 0.2764, 0.3078, 0.8461], ["O", 0.6049, 0.7841, 0.679], ["O", 0.0455, 0.0305, 0.8073], ["Nd", 0.6087, 0.9674, 0.6512], ["O", 0.4596, 0.1137, 0.6881], ["O", 0.9964, 0.7255, 0.6751], ["O", 0.737, 0.8565, 0.9603], ["O", 0.0101, 0.9382, 0.8818], ["O", 0.1806, 0.9083, 0.9614], ["Nd", 0.028, 0.6968, 0.7182], ["O", 0.8943, 0.4319, 0.8349], ["O", 0.9658, 0.7439, 0.8303], ["O", 0.3132, 0.0165, 0.8351], ["O", 0.6647, 0.3342, 0.6281], ["O", 0.3338, 0.6342, 0.9581], ["O", 0.622, 0.2805, 0.9616], ["O", 0.8766, 0.0953, 0.9091], ["Nd", 0.9995, 0.4, 0.7507], ["O", 0.8137, 0.1414, 0.6261], ["O", 0.0522, 0.3048, 0.789], ["O", 0.9694, 0.7638, 0.7655], ["O", 0.2297, 0.846, 0.6207], ["O", 0.6211, 0.5377, 0.8574], ["O", 0.564, 0.5151, 0.9632], ["Nd", 0.2374, 0.2589, 0.7997], ["O", 0.3841, 0.399, 0.6981], ["Nd", 0.3491, 0.7085, 0.7622], ["Nd", 0.887, 0.8993, 0.8405], ["Nd", 0.9175, 0.588, 0.8715], ["O", 0.4967, 0.6822, 0.732], ["O", 0.673, 0.1275, 0.8105], ["O", 0.3861, 0.8443, 0.6795], ["Nd", 0.8569, 0.5484, 0.7973], ["O", 0.822, 0.1573, 0.7446], ["O", 0.3289, 0.2211, 0.9628], ["Si", 0.6043, 0.5533, 0.891], ["Nd", 0.1108, 0.1855, 0.88], ["O", 0.3826, 0.9033, 0.7883], ["O", 0.8605, 0.6638, 0.6239], ["Nd", 0.8464, 0.0908, 0.7918], ["O", 0.1797, 0.4034, 0.9028], ["O", 0.6692, 0.5006, 0.6777], ["O", 0.1363, 0.1011, 0.6823], ["Nd", 0.2056, 0.8994, 0.8765], ["Si", 0.8231, 0.764, 0.7591], ["Nd", 0.1654, 0.9071, 0.7963], ["Nd", 0.295, 0.1603, 0.7186], ["O", 0.3381, 0.8345, 0.9056], ["O", 0.5176, 0.975, 0.7262], ["O", 0.8922, 0.4501, 0.7064], ["O", 0.2964, 0.1254, 0.8945], ["O", 0.136, 0.4511, 0.6673], ["O", 0.6439, 0.8322, 0.6217], ["Nd", 0.1855, 0.7232, 0.9435], ["O", 0.3874, 0.6724, 0.84], ["O", 0.25, 0.9186, 0.7168], ["O", 0.1441, 0.6516, 0.8604], ["O", 0.0236, 0.4905, 0.6222], ["O", 0.3348, 0.5242, 0.7903], ["Nd", 0.495, 0.9318, 0.8306], ["O", 0.5331, 0.2895, 0.7358], ["O", 0.877, 0.6878, 0.9624], ["O", 0.7746, 0.0885, 0.6846], ["Nd", 0.8696, 0.5026, 0.656], ["O", 0.7895, 0.3787, 0.7643], ["Nd", 0.9964, 0.1697, 0.6567], ["O", 0.482, 0.9752, 0.9603], ["Nd", 0.5886, 0.5153, 0.7221], ["O", 0.0388, 0.7306, 0.9101], ["O", 0.5063, 0.616, 0.9004], ["O", 0.1441, 0.3243, 0.9619], ["Nd", 0.7547, 0.4802, 0.939], ["O", 0.9827, 0.4998, 0.9589], ["Nd", 0.7005, 0.9122, 0.7204], ["Nd", 0.3614, 0.4402, 0.9405], ["O", 0.1485, 0.3369, 0.6221], ["O", 0.8089, 0.1543, 0.9627], ["Nd", 0.6934, 0.6883, 0.6474], ["O", 0.5013, 0.3366, 0.8092], ["O", 0.8457, 0.3884, 0.8994], ["O", 0.802, 0.7318, 0.7254], ["O", 0.284, 0.1199, 0.7688], ["Nd", 0.1338, 0.9304, 0.6493], ["Nd", 0.9269, 0.849, 0.9286], ["Nd", 0.7012, 0.2357, 0.7164], ["O", 0.0904, 0.5974, 0.7846], ["Nd", 0.1452, 0.5102, 0.8219], ["O", 0.8147, 0.9042, 0.763], ["Nd", 0.5344, 0.604, 0.8172], ["Nd", 0.4574, 0.2533, 0.8578], ["O", 0.672, 0.8517, 0.8214], ["Si", 0.1589, 0.482, 0.6343], ["O", 0.9911, 0.997, 0.6264], ["O", 0.5422, 0.3966, 0.9047], ["O", 0.7043, 0.6333, 0.7779], ["O", 0.5107, 0.5018, 0.6255]]}, "definitions": "The barrier for holes is the channel's valence edge less the insulator's, and that for electrons is the insulator's conduction edge less the channel's. By our own rule, the glass's valence edge passes over one filled level for every 20 anions, which in oxides usually puts it 0.2 to 0.7 eV under the highest, and with nitrogen can put it further. Its conduction edge passes over up to as many empty levels that are spread over fewer than ten atoms.", "run_times": ["r²SCAN and HSE06 on the channel's crystal in our DFT code (4 atoms): 11 s on 16 vCPUs (Intel Xeon).", "melt, quench and vibrations of the glass with PET-MAD, 6 runs (97 atoms): 2,297 to 3,322 s each on 4 vCPUs (AMD EPYC).", "r²SCAN relaxation of the glass in our DFT code, 6 runs (97 atoms): 269 to 788 s each on 16 vCPUs (Intel Xeon).", "levels of the glass in our DFT code, once with HSE06 and twice with dielectric-dependent PBE0, 6 runs (97 atoms): 354 to 674 s each on 16 vCPUs (Intel Xeon).", "melt and quench of the insulator on the channel with PET-MAD, 10 runs (279 atoms): 1,305 to 2,362 s each on 16 vCPUs (AMD EPYC).", "r²SCAN relaxation of the stack in our DFT code, 10 runs (369 atoms): 672 to 2,217 s each on 16 vCPUs (Intel Xeon)."]}